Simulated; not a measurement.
{"formula": "Zn3In2Se6", "space_group": "P3m1", "property": "one free layer's structure and bands, and the energy to peel it off the crystal", "method": {"name": "r²SCAN+rVV10", "program": "dft", "known_error": "In our tests its exfoliation energies lay within the wide scatter of measurements for three crystals and 35% under the one measurement for a fourth, and of gapless layers only graphene has been compared, whose work function it put 0.3 eV too low."}, "notes": ["The layer is polar, so its work functions are for its lower face and then its upper one, by the heights in its structure.", "The layer's values leave out spin–orbit coupling.", "The layer was relaxed with about 14 Å of vacuum between its images, keeping its symmetry, and wasn't tested for distortions or unstable vibrations. Its cell is converged to about 0.3% by its stress, with any steps made between relaxations in fixed cells.", "The space group and the ground state are the bulk crystal's, as are the sizes of the errors in the later notes, though their warnings about the method hold for the layer too."], "caution": "Some of these results are doubtful; see the notes after them.", "structure": {"free_layer": {"layer_group_in_its_standard_setting": "p3m1", "cell": {"a": 4.012, "b": 4.012, "gamma": 120.0}, "columns": ["element", "x", "y", "height_Å"], "atoms": [["Zn", 0.3333, 0.6667, -7.568], ["Zn", 0.0, 0.0, -4.321], ["Zn", 0.3333, 0.6667, 3.561], ["In", 0.6667, 0.3333, -0.354], ["In", 0.0, 0.0, 7.098], ["Se", 0.0, 0.0, -8.319], ["Se", 0.3333, 0.6667, -4.974], ["Se", 0.0, 0.0, -1.746], ["Se", 0.3333, 0.6667, 1.22], ["Se", 0.0, 0.0, 4.484], ["Se", 0.3333, 0.6667, 8.319]], "relaxed_in": "r²SCAN+rVV10"}, "bulk_crystal": {"cell": {"a": 4.026, "c": 19.247}, "sites": [["Zn", "1a", 0, 0, 0], ["Zn", "1a", 0, 0, 0.425], ["Zn", "1b", "1/3", "2/3", 0.5925], ["In", "1b", "1/3", "2/3", 0.1822], ["In", "1c", "2/3", "1/3", 0.7972], ["Se", "1a", 0, 0, 0.2417], ["Se", "1a", 0, 0, 0.5571], ["Se", "1a", 0, 0, 0.8771], ["Se", "1b", "1/3", "2/3", 0.0455], ["Se", "1b", "1/3", "2/3", 0.3856], ["Se", "1b", "1/3", "2/3", 0.7243]], "relaxed_in": "r²SCAN+rVV10", "starting_structure": "a calculated one from the Alexandria database"}}, "values": {"exfoliation_energy_meV_per_Å2": 52.5, "exfoliation_energy_meV_per_atom": 67, "exfoliation_energy_from_a_better_stacking_meV_per_Å2": 57.2, "layer_band_gap_eV": 0.0, "layer_states_at_fermi_level_per_eV_per_atom": 0.21, "layer_band_overlap_eV": 0.47, "layer_work_function_eV": [7.02, 3.62], "layer_step_in_vacuum_level_eV": 3.4, "layer_magnetic_order": "none", "layer_thickness_between_outermost_nuclei_Å": 16.64, "layer_strain_when_freed_percent": -0.3, "layer_spacing_in_the_crystal_Å": 19.25, "shortest_contact_between_layers_Å": 3.53}, "ground_state": {"method": "r²SCAN+rVV10", "program": "dft", "energy_above_hull_meV_per_atom": 66, "magnetic_order": "none"}, "notes_on_the_results": {"notes": ["By an estimate from runs of rigid layers, the crystal would gain 4.6 meV/Å² by sliding its layers to another stacking.", "The layer's bands overlap only slightly, and the method makes gaps too narrow, so the real layer may have one.", "The shortest contact between the crystal's layers is Zn–Se, which may be partly a chemical bond, unlike those in the van der Waals crystals of our tests.", "The remaining notes are on the crystal's structure and ground state.", "In r²SCAN+rVV10, a gap as narrow as this crystal's is often half the real one, or less."]}, "run_times": {"this_property": ["r²SCAN+rVV10 single point, 9 runs (11 atoms): from 9 s (196 k-points, cell with vacuum) to 60 s (784 k-points) on 16 vCPUs (AMD EPYC), summing to 3.8 min.", "r²SCAN+rVV10 relaxation in a fixed cell, 3 runs (11 atoms, 196 k-points, cell with vacuum): from 22 s (6 steps) to 30 s (9 steps) on 16 vCPUs (AMD EPYC), summing to 74 s.", "r²SCAN+rVV10 single point with band energies, 4 runs (11 atoms, 196 k-points, cell with vacuum): from 14 s (bands at 30 k-points) to 31 s (bands at 265 k-points) on 16 vCPUs (AMD EPYC), summing to 91 s.", "Together these used 1.7 vCPU-hours."]}}